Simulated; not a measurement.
{"formula": "Y4AlAt5", "space_group": "C2/m", "property": "electric field gradients and quadrupole couplings", "method": {"name": "r²SCAN+rVV10", "program": "dft", "known_error": "In our tests on 74 crystals, 83 quadrupole couplings of various elements lay typically 10% from the measured ones, and within 25% four times in five, though small ones can be far off."}, "notes": ["The gradients are for atoms at rest. Vzz is the tensor's principal value of largest size. A coupling is the size of eQVzz/h, for the isotope's tabulated quadrupole moment Q (Stone, IAEA, INDC(NDS)-0833, 2021). A site's number counts its element's sites in the structure's order.", "Spin–orbit coupling is left out, which can move the gradients at and beside At. In our tests it moved some heavy elements' by next to nothing, and Bi's in Bi₂Se₃ by over half.", "We haven't compared a gradient at At1, At2 and At3 with measurement, so the known error doesn't cover it.", "The remaining notes are on the crystal's structure and ground state.", "Nearly all the compounds of At from which the hull is built are copies of like elements' compounds, so a missing competing phase is likelier than usual.", "Spin–orbit coupling, left out unless a result names it, is strong in At. In our r²SCAN tests it raised four astatides' formation energies by 0.2 eV per At atom, lowered KAtF₄'s by as much, and narrowed the astatides' gaps by up to 0.9 eV."], "values": {"sites": {"Y1": {"Vzz_1e21_V_per_m2": -3.67, "asymmetry": 0.19}, "Y2": {"Vzz_1e21_V_per_m2": 5.21, "asymmetry": 0.54}, "Al": {"Vzz_1e21_V_per_m2": -0.56, "asymmetry": 0.53, "Vzz_axis": "at 13° to its shortest bond (to Y)", "isotope": "27Al", "quadrupole_coupling_size_MHz": 1.97, "highest_NQR_line_MHz": 0.565}, "At1": {"Vzz_1e21_V_per_m2": -50.7, "asymmetry": 0.19}, "At2": {"Vzz_1e21_V_per_m2": 12.1, "asymmetry": 0.21}, "At3": {"Vzz_1e21_V_per_m2": 17.4, "asymmetry": 0.68}}}, "structure": {"cell": {"a": 19.488, "b": 4.276, "c": 8.928, "beta": 102.93}, "sites": [["Y", "4i", 0.1466, 0, 0.0746], ["Y", "4i", 0.4988, 0, 0.7859], ["Al", "2a", 0, 0, 0], ["At", "2c", 0, 0, 0.5], ["At", "4i", 0.3298, 0, 0.6538], ["At", "4i", 0.3268, 0, 0.1776]], "relaxed_in": "r²SCAN+rVV10", "starting_structure": "a guess, made by putting other elements into another crystal's structure, with its cell estimated from like compounds, by learned potentials and a fit to DFT's volumes"}, "ground_state": {"method": "r²SCAN+rVV10", "program": "dft", "energy_above_hull_meV_per_atom": 15, "magnetic_order": "none"}, "notes_on_the_results": {"notes": ["By Löwdin's projections, Al's p orbital along the axis of Vzz holds 0.97 electrons, and the two across it 0.94 each on average. These counts move charge from anions to cations, so they compare only between sites with like neighbours, and to about 0.03 electron. In our tests an imbalance of under 0.2 electron followed the gradient poorly.", "At Y1, Y2, At1, At2 and At3, a coarser mesh of k-points may change the gradient by up to a quarter, or by 0.04 × 10²¹ V/m² where it is small."]}, "run_times": {"this_property": ["r²SCAN+rVV10 single point with electric field gradients, 2 runs (10 atoms): 66 s (600 k-points) and 1.8 min (1,200 k-points) on 16 vCPUs (Intel Xeon).", "r²SCAN+rVV10 single point (10 atoms, 288 k-points): 55 s on 16 vCPUs (Intel Xeon).", "Together these used 62 vCPU-minutes."]}}